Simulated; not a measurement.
{"formula": "In7Ga2", "space_group": "P-31m", "property": "electric field gradients and quadrupole couplings", "method": {"name": "r²SCAN", "program": "dft", "known_error": "In our tests on 74 crystals, 83 quadrupole couplings of various elements lay typically 10% from the measured ones, and within 25% four times in five, though small ones can be far off."}, "notes": ["The gradients are for atoms at rest. Vzz is the tensor's principal value of largest size. A coupling is the size of eQVzz/h, for the isotope's tabulated quadrupole moment Q (Stone, IAEA, INDC(NDS)-0833, 2021). A site's number counts its element's sites in the structure's order.", "Spin–orbit coupling is left out, which can move the gradients at and beside In. In our tests it moved some heavy elements' by next to nothing, and Bi's in Bi₂Se₃ by over half."], "caution": "Some of these results are doubtful; see the notes after them.", "values": {"sites": {"In1": {"Vzz_1e21_V_per_m2": 12.5, "asymmetry": 0.0, "isotope": "115In", "quadrupole_coupling_size_MHz": 233, "highest_NQR_line_MHz": 38.9}, "In2": {"Vzz_1e21_V_per_m2": 8.89, "asymmetry": 0.24, "isotope": "115In", "quadrupole_coupling_size_MHz": 166, "highest_NQR_line_MHz": 27.5}, "Ga": {"Vzz_1e21_V_per_m2": 7.35, "asymmetry": 0.0, "Vzz_axis": "along c", "isotope": "69Ga", "quadrupole_coupling_size_MHz": 30.4, "highest_NQR_line_MHz": 15.2}}}, "structure": {"cell": {"a": 7.965, "c": 4.239}, "sites": [["In", "1a", 0, 0, 0], ["In", "6k", 0.3424, 0, 0.2997], ["Ga", "2c", "1/3", "2/3", 0]], "relaxed_in": "r²SCAN", "starting_structure": "a calculated one from the Alexandria database"}, "ground_state": {"method": "r²SCAN", "program": "dft", "energy_above_hull_meV_per_atom": 58, "magnetic_order": "none"}, "notes_on_the_results": {"notes": ["By Löwdin's projections, Ga's p orbital along the axis of Vzz holds 0.51 electrons, and the two across it 0.70 each on average. These counts move charge from anions to cations, so they compare only between sites with like neighbours, and to about 0.03 electron. In our tests an imbalance of under 0.2 electron followed the gradient poorly.", "At In1 and In2, a coarser mesh of k-points may change the gradient by up to a quarter, or by 0.04 × 10²¹ V/m² where it is small."]}, "run_times": {"this_property": ["r²SCAN single point with electric field gradients, 2 runs (9 atoms): 8 s (960 k-points) and 13 s (2,299 k-points) on 16 vCPUs (AMD EPYC).", "r²SCAN single point (9 atoms, 588 k-points): 48 s on 4 vCPUs (Intel Xeon).", "Together these used 8.8 vCPU-minutes."]}}